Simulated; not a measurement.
{"material": "amorphous Ta₇₀La₃₀ oxide", "nominal_atomic_percent": {"La": 9.38, "O": 68.75, "Ta": 21.88}, "how_its_cells_were_made": "The learned potential PET-MAD-S 1.6 cooled 6 melts of about 99 atoms (starting temperature 4200 to 4500 K) at 92 to 99 K/ps, with its pressure corrected to DFT's, to 45% of their starting temperature, and then to 300 K in a few ps. VASP, in r²SCAN+rVV10 without spin, then relaxed each glass's atoms and volume at 0 K. Springs kept the hot anions from pairing. So fast a quench leaves more disorder than a real glass has, and the composition may really crystallise or unmix.", "cell": "Number 1 of 6. One cell's values scatter about the glass's.", "atoms_in_the_cell": {"La": 10, "O": 70, "Ta": 22}, "structure": {"method": "A learned potential's quench, last relaxed in r²SCAN+rVV10 by our DFT code.", "cubic_cell_side_angstrom": 11.252, "positions_angstrom": {"La": [[4.85, 6.25, 9.14], [2.49, 1.53, 4.85], [1.3, 7.83, 10.58], [6.53, 0.9, 0.29], [10.87, 2.03, 10.28], [4.02, 9.13, 3.07], [9.64, 0.58, 4.34], [2.66, 5.5, 4.65], [8.73, 7.62, 8.2], [7.98, 4.92, 4.79]], "O": [[8.34, 1.6, 7.88], [4.09, 10.19, 7.86], [3.12, 7.88, 9.06], [3.88, 8.47, 5.36], [4.64, 7.68, 0.28], [7.54, 0.69, 5.29], [0.05, 9.92, 3.04], [3.73, 4.22, 8.39], [6.18, 9.13, 4.5], [5.04, 5.93, 5.09], [2.6, 10.98, 3.17], [4.53, 10.83, 10.54], [5.19, 7.73, 7.36], [5.04, 1.36, 6.93], [0.56, 1.5, 3.05], [8.0, 7.68, 1.44], [11.25, 7.02, 8.64], [3.75, 3.44, 4.25], [1.43, 9.02, 7.15], [9.37, 9.45, 9.67], [5.46, 2.14, 9.69], [6.65, 3.07, 3.92], [3.34, 4.21, 1.83], [6.07, 9.17, 2.01], [11.19, 1.44, 6.1], [8.88, 9.5, 4.5], [0.32, 6.14, 0.98], [10.21, 7.87, 6.23], [6.86, 4.73, 9.04], [4.67, 4.47, 10.89], [10.5, 0.28, 8.38], [11.14, 3.49, 0.86], [4.9, 1.23, 4.14], [2.52, 6.67, 6.84], [4.81, 1.87, 1.51], [1.03, 7.59, 4.72], [7.2, 3.2, 0.74], [6.77, 3.43, 6.48], [3.67, 6.83, 2.68], [7.27, 7.0, 3.93], [6.83, 7.7, 9.67], [8.6, 10.24, 2.1], [8.84, 0.55, 10.59], [8.84, 3.44, 9.82], [5.62, 4.89, 2.44], [2.03, 3.49, 10.72], [10.37, 8.37, 0.55], [6.65, 11.17, 8.95], [9.4, 4.99, 2.53], [8.35, 9.75, 7.32], [11.19, 10.28, 5.57], [1.03, 4.34, 2.94], [2.17, 9.73, 0.75], [0.16, 3.1, 8.3], [10.08, 3.33, 4.66], [9.83, 7.53, 3.2], [2.22, 0.48, 6.89], [1.42, 10.44, 9.33], [3.12, 1.32, 9.32], [9.26, 4.27, 7.01], [2.65, 6.02, 0.21], [1.71, 3.47, 5.86], [7.4, 6.65, 6.47], [9.3, 2.0, 2.42], [9.01, 5.77, 11.18], [6.4, 6.04, 0.36], [0.17, 5.38, 6.17], [7.33, 9.84, 11.17], [1.9, 1.06, 0.53], [10.9, 11.13, 0.63]], "Ta": [[5.91, 7.45, 5.55], [2.64, 11.03, 10.62], [3.37, 8.54, 7.24], [6.52, 8.14, 0.22], [7.64, 8.76, 3.23], [4.91, 0.49, 8.59], [10.45, 3.38, 2.74], [0.67, 10.9, 7.25], [4.46, 5.85, 1.24], [1.58, 4.56, 1.05], [3.74, 3.19, 9.84], [9.34, 10.08, 0.34], [7.54, 4.57, 10.88], [10.76, 8.66, 4.48], [9.79, 6.68, 1.44], [0.61, 7.02, 6.87], [6.17, 1.82, 5.4], [8.61, 10.99, 8.62], [1.1, 11.22, 2.06], [4.97, 3.13, 2.86], [7.98, 3.42, 8.01], [11.21, 3.35, 6.5]]}}, "density": {"method": "The volume that VASP's r²SCAN+rVV10 gave after the learned potential's quench.", "known_error": "It was 4% from the measured density (root mean square) in 45 oxide glasses and dense films.", "g_per_cm3": 7.57}, "thermal_conductivity": {"method": "Calculated by the harmonic theory of Allen and Feldman, in r²SCAN+rVV10 without spin, by our plane-wave PAW DFT code. That relaxed the cell's atoms again at its volume, to 0.003 eV/Å, and found its force constants by perturbation theory, at 500 eV and Γ. They were interpolated to 4×4×4 wavevectors, with the long-ranged forces of the Born charges. A mode's diffusivity sums its couplings to the others by the heat flux, and we gave that sum's delta function a Gaussian's standard deviation of 1 meV, which is four spacings of the lower half of the modes. The modes have Bose–Einstein statistics, and the structure is frozen at every temperature. Anharmonicity, the long free paths of sound waves, any electrons' heat and a film's interfaces are left out.", "known_error": "It usually reads low, and it failed its check on films. For about 55 bulk oxide glasses at room temperature, it gave a median 0.8 of the measured value, and 0.65 to 1.1 for eight in ten. About a quarter of those were measured as diffusivities, which we multiplied by our own heat capacities. For 19 oxide and nitride films the median was 0.8 too, but that range was 0.5 to 1.6, and it predicted the changes between one laboratory's films no better than assuming none. In–Zn and In–Ga–Zn oxides read 0.45 to 0.75, and no oxide of Hf or Zr could be checked. Other temperatures are nearly unchecked, and the cold values can be much lower still, as Si₃N₄'s was at 100 K.", "at_300_k_w_per_m_k": 0.719, "along_x_y_and_z_at_300_k_w_per_m_k": [0.712, 0.7, 0.744], "by_temperature_w_per_m_k": {"100 K": 0.378, "150 K": 0.505, "200 K": 0.599, "250 K": 0.668, "300 K": 0.719, "400 K": 0.783, "500 K": 0.82, "600 K": 0.842}}, "dielectric_response": {"method": "Perturbation theory in r²SCAN+rVV10 by our DFT code, on a shifted 2×2×2 mesh, with the ions' part from the harmonic modes at Γ. One soft mode can dominate that part in a cell.", "known_error": "These weren't themselves checked against measurements. In 356 oxide cells both constants were a median 2% above those of a method in VASP, whose static constant erred by about 25% against measured oxides. That one was 1.6 to 1.8 times too high for five of nine films with much La or Zr, and only 0.4 to 0.6 of the four highest measured constants, those of Nb₂O₅, SrTa₂O₆, LaLuO₃ and a bismuth borate.", "electronic_dielectric_constant": 4.3, "static_dielectric_constant": 22.5, "mean_born_charges_e": {"La": 4.43, "O": -2.47, "Ta": 5.85}}, "run_times": ["r²SCAN+rVV10 relaxation, perturbation theory with a field and Allen–Feldman sums in our DFT code (102 atoms): 734 s on 16 vCPUs (AMD EPYC)."]}